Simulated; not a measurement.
{"formula": "Zr6CON", "space_group": "P4_2nm", "property": "surface energy and work function", "of": {"face": "(0 0 1)", "terminations": ["Zr2N, with Zr2C at 1.66 Å beneath it as cut", "Zr2O, with Zr2C at 1.69 Å beneath it as cut"]}, "method": {"name": "r²SCAN on a slab", "program": "dft", "known_error": "In our r²SCAN tests, work functions were 0.2 eV too low on average and up to 0.7 (37 faces of 16 crystals), and five elements' mean surface energies within 21% of measurement; compounds' are untested."}, "notes": ["The surface stress is rough: in our test on one face of a metal, it went from 0.8 to 1.9 N/m with the mesh and the thickness.", "The cut breaks 40.6 Zr–Zr (3.19 to 3.33 Å), 6.8 Zr–N (2.26 Å) and 6.8 Zr–O (2.29 Å) bonds per nm², for the two new faces together.", "The slab's two sides differ, so its energy and stress are their means, and any pair of numbers is in the order of the terminations.", "The slab is bare and stoichiometric. A learned potential (PET-OMat) chose its cut and starting positions, from which r²SCAN relaxed it, with its middle held. A reconstruction may have been missed, and no other thickness was tried."], "structure": {"cell": {"a": 5.437, "c": 9.981}, "sites": [["Zr", "4c", 0.2022, 0.2022, 0], ["Zr", "4c", 0.205, 0.205, 0.3303], ["Zr", "4c", 0.2059, 0.2059, 0.664], ["C", "2a", 0, 0, 0.8312], ["O", "2a", 0, 0, 0.4986], ["N", "2a", 0, 0, 0.1645]], "relaxed_in": "r²SCAN", "starting_structure": "a calculated one from the Alexandria database", "slab": {"atoms": 36, "thickness_A": 20.0, "surface_cell": {"a": 5.44, "b": 5.44, "gamma": 90.0}}}, "values": {"mean_surface_energy_J_per_m2": 2.09, "work_function_eV": [3.04, 3.09], "mean_tensile_surface_stress_averaged_over_directions_N_per_m": 0.6, "outer_atoms_move_out_from_slab_middle_A": [{"N": -0.19, "Zr": -0.1}, {"O": -0.14, "Zr": -0.16}]}, "ground_state": {"method": "r²SCAN", "program": "dft", "energy_above_hull_meV_per_atom": 31, "magnetic_order": "none"}, "run_times": {"this_property": ["The learned potential PET-OMat, first guess at the structure, which DFT may not use (18 atoms): 12 s on 4 vCPUs (AMD EPYC).", "The learned potential PET-OMat, screening and relaxations of candidate slabs, 3 runs (at most 112 atoms): from 77 s (1 face) to 7.2 min (12 faces) on 16 vCPUs (AMD EPYC), summing to 11 min.", "r²SCAN relaxation in a fixed cell, 3 runs (cell with vacuum): from 29 s (36 atoms, 49 k-points, 6 steps) to 3.0 min (54 atoms, 28 k-points, 6 steps) on 16 vCPUs, summing to 5.3 min.", "r²SCAN single point, 6 runs: from 14 s to 77 s (both of those: 18 atoms, 700 k-points) on 16 vCPUs, summing to 4.1 min.", "Together these used 5.4 vCPU-hours.", "These runs were for 3 cuts of its faces together."]}}